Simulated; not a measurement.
{"formula": "Ca2LaSnN", "space_group": "P4/mmm", "property": "orbital make-up of the electronic states", "method": {"name": "r²SCAN, with Löwdin's projections of the states", "program": "our DFT code", "known_error": "In our tests on 61 crystals, our DFT code and VASP agreed within 0.05 eV on a centre and 1 point on a share nine times in ten, but another choice of orbitals often changes a share by 10 to 60% of itself, and typically moves a centre by 0.1 eV, or by 0.3 for an early metal's d and 0.7 for a metal's p."}, "notes": ["Our DFT code projects the states on free atoms' orbitals, made orthogonal by Löwdin's method, and our own script averages over energy, so counts and shares are approximate.", "A shell's centre is the mean energy of the middle 80% of its filled states, over all its element's atoms, and its marks are the means around their 10% and 90% points. Its count includes its share of the bonds, so a formally empty shell has one too.", "What a shell has below the lowest energy that is counted, as in the 2s bands of N, O and F, is left out, so its count can be short.", "Energies are from the Fermi level, and states are counted down to −12 eV, or −17 for Sn 5s. A shell may have gaps between its marks, so its centre is a mean and needn't be a level. Weight in a distant band can pull a mark far out, and the centre too.", "Densities of states are of both spins, and are converged to about 5%, except beside narrow peaks and in dips. Those at the Fermi level are averaged over about 0.1 eV, so beside a steep edge they take in its tail.", "The rest of the states lies in shells that aren't named, such as most elements' outer s, or in no orbital, as between the atoms. Most metals' empty p shells aren't projected on, so their neighbours' counts and shares take in part of that weight.", "The empty d shell of Ca is projected on for the shares, and not for the counts.", "The d shells of Ca and La are wide enough to take in part of the neighbours' states, so their weight in the filled states and at the Fermi level can be too high.", "The f shell of La is empty in the free atom, so its count is mixed in from other states, and its weight in the filled states and at the Fermi level depends much on the projection.", "These states are calculated without spin–orbit coupling, which would split Sn 5p."], "caution": "The crystal's structure or ground state is in some doubt; see the notes after the results.", "values": {"filled_shells": {"La 5d": {"electrons_per_atom": 2.0, "centre_eV": -2.15, "lower_mark_eV": -5.0, "upper_mark_eV": -0.9}, "La 4f": {"electrons_per_atom": 0.2, "centre_eV": -1.71, "lower_mark_eV": -3.0, "upper_mark_eV": -0.9}, "Sn 5s": {"electrons_per_atom": 1.5, "centre_eV": -6.9, "lower_mark_eV": -7.2, "upper_mark_eV": -6.2}, "Sn 5p": {"electrons_per_atom": 3.8, "centre_eV": -1.45, "lower_mark_eV": -2.6, "upper_mark_eV": -0.9}, "N 2p": {"electrons_per_atom": 4.5, "centre_eV": -2.5, "lower_mark_eV": -3.4, "upper_mark_eV": -1.4}}, "states_at_the_fermi_level_per_eV_per_atom": 0.025, "mean_states_per_eV_per_atom_in_ranges_from_the_fermi_level": {"−1.5 to 0 eV": 0.56, "−0.3 to 0 eV": 0.019, "0 to 0.3 eV": 0.051, "0 to 1.5 eV": 0.29}, "shares_at_the_fermi_level_percent": {"Sn 5p": 42, "La 5d": 29, "Ca 3d": 18, "La 4f": 6, "N 2p": 1, "the rest": 4}, "states_at_the_fermi_level_per_eV_per_atom_of_its_element": {"Ca 3d": 0.011, "La 5d": 0.036, "La 4f": 0.007, "Sn 5s": 0.0, "Sn 5p": 0.052, "N 2p": 0.002}}, "structure": {"cell": {"a": 4.922, "c": 5.059}, "sites": [["Ca", "2e", 0, 0.5, 0.5], ["La", "1a", 0, 0, 0], ["Sn", "1c", 0.5, 0.5, 0], ["N", "1b", 0, 0, 0.5]], "relaxed_in": "r²SCAN", "starting_structure": "a calculated one from the Open Quantum Materials Database"}, "ground_state": {"method": "r²SCAN", "program": "our DFT code", "energy_above_hull_meV_per_atom": 0, "magnetic_order": "none"}, "notes_on_the_results": {"notes": ["Within 1.5 eV of the Fermi level the density of states, per eV and atom and averaged over about 0.1 eV, is highest (1.42) at −1.15 eV. It stays above half of that from −1.68 to −0.93 eV, which reaches beyond those 1.5 eV. Within 1.5 eV of the Fermi level it is lowest (0.017) at −0.10 eV.", "The remaining notes are on the crystal's structure and ground state.", "The ground state's bands, in r²SCAN, touch or overlap only slightly, and that functional can close a real gap."]}, "run_times": {"this_property": ["Our DFT code, r²SCAN single point with density of states, 2 runs (5 atoms, 7×7×7 k-mesh, 2,548-point k-mesh for the density of states): 17 to 26 s each on 4 vCPUs (AMD EPYC).", "Of these, the runs added for the analysis of the shells (methods run: r²SCAN) used 68 vCPU-seconds.", "Of these, the runs added for the analysis of the Fermi level (methods run: r²SCAN) used 1.7 vCPU-minutes.", "A calculation may also rest on runs that weren't added for it."]}}